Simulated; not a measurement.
{"title": "Si₂H₆(g) → SiH₃* + SiH₃*, at two bonded surface atoms (bare Ga and bare P) on GaP(110)", "sort": "dissociative adsorption", "process": "epitaxy on GaP from the vapour, or its doping, pretreatment or contamination", "equation": "Si₂H₆(g) → SiH₃* + SiH₃*", "surface": "GaP(110): unreconstructed, and the face of cleavage rather than the usual one of growth. It is clean. The site is two bonded surface atoms (Ga and P), which are bare. In the equation, * marks a group on the surface.", "molecules": ["disilane"], "series": [{"series": "dissociative adsorption, as the reaction changes (crystal: GaP; face: (110); cover of the other sites: none; at two bonded surface atoms (bare Ga and bare P))", "what_changes": "the reaction", "here": "Si₂H₆(g) → SiH₃* + SiH₃*"}, {"series": "dissociative adsorption, as the crystal changes (reaction: Si₂H₆(g) → SiH₃* + SiH₃*; face: (110); cover of the other sites: none; site: two bonded surface atoms)", "what_changes": "the crystal", "here": "GaP, at two bonded surface atoms (bare Ga and bare P)"}, {"series": "dissociative adsorption, as the face changes (reaction: Si₂H₆(g) → SiH₃* + SiH₃*; crystal: GaP; cover of the other sites: none)", "what_changes": "the face", "here": "(110), at two bonded surface atoms (bare Ga and bare P)"}], "method": {"slab": "The slab has 5 atomic layers, and was built at the bulk's r²SCAN+rVV10 lattice constants. Its lowest layer is held, as is the underside's ending of H. The top's reconstruction and cover were chosen, and weren't tested against others. For this record DFT relaxed all but the 24 held atoms of the slab's 72 (Ga₃₀P₃₀H₁₂), in a periodic cell of 11.53 by 10.87 Å at 90° (1.25 nm²) that is 27.5 Å high. Any DFT that went into making the slab beforehand, as for its lattice constants, was done in our DFT code, another plane-wave PAW code.", "dft": "Plane-wave PAW DFT in VASP 6.6.1, with a cutoff of 500 eV, a 2×2 mesh of k-points shifted from Γ by 0.5 and 0.5 of a step, Gaussian smearing of 0.02 eV and a dipole correction. Each gas is one molecule in a box, at the same cutoff. The PAW datasets are VASP's Ga_d, H_GW, P_h and Si, whose projectors are applied in real space on slabs. Structures were converged on r²SCAN+rVV10's own forces, to 0.03 eV/Å unless a doubt says otherwise, by our optimiser, in which a learned potential only chooses the next point. Each energy is then a single point from a fresh start, with its total moment held at a whole number. Where a closed shell on a slab had orbitals that polarise easily, or a narrow gap, a start with opposed moments was tried too, and a triplet if that won, if the gap was narrow or, in r²SCAN+rVV10, if one atom had filled and empty levels close together. A molecule with a small gap was tried at other total moments. Other methods began from r²SCAN+rVV10's moments, and on a slab kept an open shell's total. The lowest state is given, and that search can miss a lower one. The values in HSE06-D3(BJ), rev-vdW-DF2 and RPBE are such single points on r²SCAN+rVV10's structures, and not those methods' own minima or saddles. RPBE has no dispersion term, so can put a state that dispersion binds, as it does a large adsorbed molecule, far too high. Short launches in RPBE start each run, seed its spins, and print the charges of r²SCAN+rVV10's orbitals, which they then hold still. Their energies and forces, of which VASP can warn, aren't used.", "search": "Paths were searched with the potential PET-MAD (PET-MAD-S 1.6, learned from r²SCAN without spin), with D3(BJ) added. From 2 choices of reacting atoms it relaxed 102 poses with the bonds half made, tried to climb from 19 of them to saddles, and drove the bonds from 10 other starts, and found 5 paths, repeats included. The choices were of these sorts: SiH₃ goes to the Ga atom and SiH₃ to the P atom; SiH₃ goes to the P atom and SiH₃ to the Ga atom. 2 of the lowest paths were then tried in DFT. A path, or another reaction altogether, may exist.", "zero_point_terms": "They are harmonic, from the vibrations of 14 atoms at and around the reacting bonds, with all the others held. Each is for r²SCAN+rVV10's own states, and needn't suit a method whose value is between others. DFT's are from central differences of 0.03 Å, which soften the turning of an X–H, so that a free H₂'s or HF's reads up to about 200i cm⁻¹. "}, "known_errors": ["This sort of step missed our check against measurements. Against 3 measured activation energies of hydrides' and HCl's sticking on Si(001) and Ge(001), with zero-point terms added and the lowest of our mechanisms for each, r²SCAN+rVV10 was off by 0.33 eV on average (98% of their mean size), and too low in each. On the same structures the error was 0.26 eV (77%) in HSE06-D3(BJ), 0.21 eV (62%) in rev-vdW-DF2, 0.19 eV (57%) in RPBE. An apparent activation energy of sticking is only a rough measure of the saddle's energy from the gas. These checks, and any counts of repeated searches, are from calculations in our DFT code, another code. On our DFT code's structures for 81 cases, VASP's barriers and energies differed from that code's by a mean 0.016 eV in r²SCAN+rVV10 (1.4% of their mean size), by 0.009 eV or less in HSE06-D3(BJ) and RPBE (under 1%), and by 0.031 eV in rev-vdW-DF2 (3%). In the 38 quickest of 64 cases that were repeated whole, r²SCAN+rVV10's values differed by a median 0.013 eV (1%). But three of those searches ended with another path or site, and had values up to fourfold, or 1.5 eV, apart.", "In 94 random steps of this kind, a second search with two to four times the tries found a path more than 0.1 eV lower, or one with no barrier, in 6, where barriers averaged 1.0 eV. Six slower ones hadn't ended, and neither search can find a mechanism that wasn't among its routes.", "In our DFT code, a finer k-mesh moved barriers and reaction energies by under 0.01 eV on average (under 1%), and by 0.17 eV at most.", "Energies are electronic ones, extrapolated to no smearing, with no zero-point, thermal or entropy terms and no spin–orbit coupling. They hold for this slab and coverage, and the slab's size wasn't varied for this case."], "reacting_bonds": {"where_the_product's_search_began": "SiH₃ goes to the P atom and SiH₃ to the Ga atom", "bonds_to_form": ["Si73–P2", "Si74–Ga5"], "bonds_to_break": ["Si73–Si74"]}, "outcome": "No path for this step was found, so the barrier is unknown. One search ended thus: “It reacted in another way first.” The product is the lowest that a separate search with the potential found, relaxed by DFT.", "values": [{"quantity": "barrier", "definition": "No path was found.", "eV": null}, {"quantity": "adsorption energy", "definition": "The energy of the adsorbed complex less that of the reactants apart. It's negative where the gas binds, before it reacts. Only places near the reacting sites were searched.", "eV": {"r²SCAN+rVV10": -0.69, "HSE06-D3(BJ)": -0.88, "rev-vdW-DF2": -0.63, "RPBE": 0.24}, "agreement": "The slab's 3 methods with dispersion agree on the sign, and span 0.25 eV, or 36% of r²SCAN+rVV10's value. RPBE, without dispersion, has the opposite sign to r²SCAN+rVV10.", "zero_point_term_to_add_eV": {"r²SCAN+rVV10": 0.03}}, {"quantity": "reaction energy", "definition": "The energy of the surface after the step less that of the reactants apart. It's negative where the step releases energy.", "eV": {"r²SCAN+rVV10": -1.28, "HSE06-D3(BJ)": -1.53, "rev-vdW-DF2": -1.19, "RPBE": -0.27}, "agreement": "The slab's 3 methods with dispersion agree on the sign, and span 0.34 eV, or 27% of r²SCAN+rVV10's value. RPBE, without dispersion, has the same sign as r²SCAN+rVV10.", "zero_point_term_to_add_eV": {"r²SCAN+rVV10": 0.04}}], "notes": ["HSE06-D3(BJ)'s exact exchange is on VASP's coarser grid (PRECFOCK = Fast). "], "states": {"about": "All of these are r²SCAN+rVV10's, unless a key names another method. An atom's number is its place in the cell, and a bonded neighbour is any atom within about 1.3 times the sum of the covalent radii, which at a saddle can be a mere contact. Energies count from the surface before the step, with any arriving gas far away. Stiff vibrations are the harmonic ones above 1300 cm⁻¹, of the atoms around the reacting bonds alone. A slab's gap and edges are those of the whole thin slab at its k-points, surface states and underside included, so they aren't the material's own. Those points omit Γ, so they can overstate even the slab's gap, and serve only to compare states. Where a molecule has no bound empty level, its LUMO is a state of its box. The dipole is the whole cell's, and is positive where its positive end is on top. Bader's charges are from VASP's smooth valence density, in basins that critic2 found, and in tests lay up to 0.23 e from those of our DFT code (about 6% of Si's, and 10% of H's). ", "in_order": [{"state": "the surface before the step", "is": "a minimum", "bonded_neighbours_Å": {"P2": "Ga5 2.31, Ga4 2.31, Ga14 2.37", "Ga5": "P2 2.31, P3 2.31, P17 2.32"}, "bader_charges_e": {"P2": -0.76, "Ga5": 0.8}, "gap_eV": {"r²SCAN+rVV10": 1.87, "HSE06-D3(BJ)": 2.34}, "band_edges_from_the_vacuum_eV": {"r²SCAN+rVV10": {"highest_filled": -5.79, "lowest_empty": -3.92}, "HSE06-D3(BJ)": {"highest_filled": -6.03, "lowest_empty": -3.69}}, "dipole_e_Å": -0.24}, {"state": "the arriving gas", "is": "a molecule of Si₂H₆", "lengths_Å": {"Si73–Si74": 2.33}, "stiff_vibrations_per_cm": [2206, 2213, 2216, 2217, 2226, 2227], "bonded_neighbours_Å": {"Si73": "H78 1.48, H79 1.48, H80 1.48, Si74 2.33", "Si74": "H77 1.48, H75 1.48, H76 1.48, Si73 2.33"}, "bader_charges_e": {"Si73": 1.92, "Si74": 1.92}, "homo_lumo_gap_eV": {"r²SCAN+rVV10": 7.19, "HSE06-D3(BJ)": 7.48}}, {"state": "the adsorbed complex", "is": "a minimum off the path, the lowest that was found with the gas whole, which may lie at another site", "energy_eV": -0.69, "lengths_Å": {"Si73–Si74": 2.34, "H77–Ga4": 2.08, "H79–Ga5": 2.08}, "stiff_vibrations_per_cm": [2044, 2066, 2208, 2216, 2230, 2237], "bonded_neighbours_Å": {"Ga4": "P2 2.32, P1 2.32, P16 2.33", "Ga5": "P2 2.32, P17 2.33, P3 2.33", "Si73": "H80 1.48, H78 1.48, H79 1.51, Si74 2.34", "Si74": "H76 1.48, H75 1.48, H77 1.51, Si73 2.34", "H77": "Si74 1.51", "H79": "Si73 1.51"}, "bader_charges_e": {"Ga4": 0.83, "Ga5": 0.83, "Si73": 1.91, "Si74": 1.9, "H77": -0.65, "H79": -0.65, "sum over the atoms from the gas": 0.02}, "gap_eV": {"r²SCAN+rVV10": 1.94, "HSE06-D3(BJ)": 2.41}, "dipole_e_Å": 0.06}, {"state": "the surface after the step", "is": "a minimum", "energy_eV": -1.28, "lengths_Å": {"Si73–P2": 2.24, "Si74–Ga5": 2.4, "Si73–Si74": 4.27}, "stiff_vibrations_per_cm": [2159, 2171, 2182, 2192, 2222, 2237], "bonded_neighbours_Å": {"P2": "Si73 2.24, Ga4 2.34, Ga14 2.37, Ga5 2.47", "Ga5": "P3 2.36, P17 2.37, P2 2.47, Si74 2.40", "Si73": "H78 1.48, H80 1.49, H79 1.49, P2 2.24", "Si74": "H77 1.48, H75 1.49, H76 1.49, Ga5 2.40"}, "bader_charges_e": {"P2": -1.13, "Ga5": 0.63, "Si73": 2.44, "Si74": 1.88, "sum over the atoms from the gas": 0.5}, "gap_eV": {"r²SCAN+rVV10": 1.93, "HSE06-D3(BJ)": 2.4}, "band_edges_from_the_vacuum_eV": {"r²SCAN+rVV10": {"highest_filled": -5.7, "lowest_empty": -3.77}, "HSE06-D3(BJ)": {"highest_filled": -5.97, "lowest_empty": -3.57}}, "dipole_e_Å": -0.19}]}, "structures": {"about": "Positions in Å of the reacting groups and the atoms that hold them, with the vacuum along +z. The slab is periodic in its plane, so two bonded atoms may be printed a cell apart. The minima and saddles are r²SCAN+rVV10's.", "the surface before the step": "P2 3.83 1.14 15.17; P3 7.68 1.13 15.17; Ga4 1.91 2.27 14.57; Ga5 5.75 2.27 14.57; Ga14 3.84 -0.06 13.12; P17 5.76 4.02 13.04", "the surface after the step": "P2 3.87 1.32 14.87; P3 7.67 1.14 15.19; Ga4 1.78 2.32 14.54; Ga5 5.90 2.70 15.09; Ga14 3.85 -0.11 12.98; P17 5.78 3.98 13.09; Si73 3.66 -0.13 16.56; Si74 5.39 3.72 17.21; H75 3.92 3.86 17.35; H76 5.83 2.74 18.25; H77 6.04 5.02 17.50; H78 3.46 0.59 17.84; H79 2.52 -1.05 16.31; H80 4.91 -0.94 16.62"}, "run_times": ["relaxations with the learned potential PET-MAD and D3(BJ) (72 atoms): 32 s on 8 vCPUs (AMD EPYC).", "search for the step's paths with the learned potential PET-MAD and D3(BJ) (80 atoms): 2,210 s on 16 vCPUs (Intel Xeon).", "r²SCAN+rVV10 relaxation in VASP, with the learned potential PET-MAD choosing the steps, 5 runs (72 to 80 atoms): 730 to 1,260 s each on 32 vCPUs (AMD EPYC, Intel Xeon).", "r²SCAN+rVV10 single point in VASP, after a rough start in RPBE, 5 runs (72 to 80 atoms): 461 to 1,235 s each on 32 vCPUs (AMD EPYC).", "r²SCAN+rVV10 relaxation of a molecule in VASP, with the learned potential PET-MAD choosing the steps (8 atoms): 123 s on 8 vCPUs (AMD EPYC).", "r²SCAN+rVV10 single point of a molecule in VASP, after a rough start in RPBE (8 atoms): 136 s on 8 vCPUs (AMD EPYC).", "r²SCAN+rVV10 search for saddles and their ends in VASP, with the learned potential PET-MAD choosing the steps (80 atoms): 62,720 s on 32 vCPUs (AMD EPYC).", "search for the lowest product with the learned potential PET-MAD and D3(BJ) (80 atoms): 195 s on 16 vCPUs (AMD EPYC).", "rev-vdW-DF2 single point of a molecule in VASP, after a rough start in RPBE (8 atoms): 43 s on 8 vCPUs (AMD EPYC).", "RPBE single point of a molecule in VASP, after a rough start in RPBE (8 atoms): 23 s on 8 vCPUs (AMD EPYC).", "HSE06-D3(BJ) single point of a molecule in VASP, after a rough start in RPBE (8 atoms): 31 s on 8 vCPUs (AMD EPYC).", "rev-vdW-DF2 single point in VASP, after a rough start in RPBE, 3 runs (72 to 80 atoms): 246 to 293 s each on 32 vCPUs (AMD EPYC).", "RPBE single point in VASP, after a rough start in RPBE, 3 runs (72 to 80 atoms): 210 to 258 s each on 32 vCPUs (AMD EPYC, Intel Xeon).", "HSE06-D3(BJ) single point in VASP, after a rough start in RPBE, 3 runs (72 to 80 atoms): 1,835 to 1,999 s each on 32 vCPUs (AMD EPYC, Intel Xeon).", "r²SCAN+rVV10 force constants by finite differences in VASP, 3 runs (72 to 80 atoms): 5,580 to 15,958 s each on 32 vCPUs (AMD EPYC, Intel Xeon).", "r²SCAN+rVV10 force constants by finite differences in VASP (8 atoms): 1,720 s on 8 vCPUs (AMD EPYC)."]}